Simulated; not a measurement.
{"material": "ZnO with Ti on 2.08% of the cation sites and compensating vacancies on 2.08% of the cation sites, stress-free", "series": ["ZnO with 1 X on cation sites and 1 cation vacancy, in a cell of 48 formula units, stress-free: the element X changes", "ZnO with n Ti on cation sites and n cation vacancies, in a cell of 48 formula units, stress-free: the number n changes"], "method": "Plane-wave PAW DFT in our DFT code, with static nuclei, in a neutral periodic cell of 48 formula units, Zn46TiO48. Structures were searched with the learned potential PET-MAD, which also proposed the steps, and relaxed on r²SCAN+rVV10's forces at the k-point (¼, ¼, ¼). Values in r²SCAN, PBEsol and LDA are each relaxed again in that functional, on its own lattice, and HSE06's are single points on the r²SCAN+rVV10 structures. Energies, gaps and charges are taken on four k-points that include Γ, after a search for lower electronic states, which also tries spin in the main method, and in the others if the gap is narrow. A gap is between the last filled and the first empty level there, a defect's included. The smooth cutoff is centred at 570 eV, or 510 eV in HSE06. The cell's size and c/a are free, and it keeps its hexagonal shape. The cations are in one fixed quasi-random arrangement. Coordinations are Hoppe's effective ones, with their weighted bond lengths. The dopants' and vacancies' sites aren't searched again in the reversed state, so it can differ in energy. Uniform reversal is a climbing elastic band on which the columns of atoms along c are held in step. The atoms are otherwise free. A barrier is its top over the starting state. That top wasn't tested for a second unstable direction, so a lower way may lie beside it. The polarisation is half the charge that a reversal moves along c, by Berry phases. Those phases, and the images' and the reversed state's energies, are at (¼, ¼, ¼). The steepest slope is the field along c at which the band's own path would run downhill throughout. Nothing is relaxed in a field, so it only estimates the intrinsic coercive field. Real films switch by nuclei and moving walls, at lower fields. The free path holds no atoms, and its barrier depends on the cell's size. It was searched with PET-MAD, on which its way between the saddles rests. The other methods have only the saddle that is highest in the main one.", "known_errors": ["The checks against measurements give mean differences, for r²SCAN+rVV10 unless another method is named. Our marks were set beforehand. A value's is in brackets, and changes between compositions or stresses have to be within 50% of their size, with 80% going the right way.", "The polarisation, against the remanent one of AlScN, AlBN, AlYN, AlGdN, GaScN and ZnMgO films: 7% off on 15 values (mark 10%); the changes are 37% off; 6 of 6 go the right way. This met our marks.", "The steepest slope of a uniform reversal's energy against its polarisation, in stress-free cells, against alloy films' coercive fields: 4.0 times as large on 9 values (mark 50%). This missed our marks. In clamped AlScN it's 6 times. Films switch by nuclei and moving walls.", "That slope's relative changes, against those of coercive fields: the changes are 39% off; 12 of 14 go the right way. This met our marks.", "Barriers have no measured values. Other dopants weren't checked, nor the effects of vacancies.", "VASP's r²SCAN+rVV10 differs by 1% on 6 barriers (of 228 meV per formula unit on average).", "In undoped crystals, on 24 barriers (of 409 meV per formula unit on average), the differences from the RPA are 3% for r²SCAN+rVV10, 4% for r²SCAN, 8% for PBEsol, 4% for LDA and 2% for HSE06.", "The free path is searched twice, the second time harder, and the lower sound one is kept. ", "Our DFT code warns that the Berry phases' mesh is coarse, but 2×2×4 k-points changed 7 polarisations by 0.2% at most.", "Another quasi-random arrangement of the dopants changed 12 uniform barriers by 4% on average, and 19 meV per formula unit at most."], "starting_state": {"r²SCAN+rVV10": {"a_A": 3.229, "c_A": 5.195, "c_over_a": 1.609, "mean_u": 0.3802, "least_and_most_buckling_of_a_column_A": [0.47, 0.68], "volume_per_cation_site_A3": 23.45, "by_element": {"Zn": {"coordination": 4.0, "bond_A": 1.964, "bader_charge_e": 1.29}, "Ti": {"coordination": 3.9, "bond_A": 1.831, "bader_charge_e": 2.22}, "O": {"coordination": 3.9, "bond_A": 1.96, "bader_charge_e": -1.28}}}, "gap_eV": {"r²SCAN+rVV10": 1.2, "HSE06": 2.49}}, "uniform_reversal": {"by the layered hexagonal structure": {"motion": "Each buckled layer flattens, and buckles the other way.", "barrier_meV_per_formula_unit": {"r²SCAN+rVV10": 88.2, "r²SCAN": 99.4, "PBEsol": 102.5, "LDA": 103.1, "HSE06": 111.2}, "polarisation_uC_per_cm2": {"r²SCAN+rVV10": 84.8, "r²SCAN": 84.3, "PBEsol": 85.1, "LDA": 87.7}, "steepest_slope_as_a_field_there_and_back_MV_per_cm": {"r²SCAN+rVV10": [15.2, 15.2], "r²SCAN": [16.5, 16.4], "PBEsol": [16.5, 17.0], "LDA": [17.2, 17.2]}, "reversed_state's_energy_meV_per_formula_unit": {"r²SCAN+rVV10": 0.0, "r²SCAN": 0.0, "PBEsol": 0.1, "LDA": 0.1}, "r²SCAN+rVV10": {"anions'_mean_travel_against_the_cations_A": 1.249, "effective_charge_of_an_anion_over_that_travel_e": -1.99, "images": {"charge_switched_uC_per_cm2": [0.0, 6.0, 13.8, 24.0, 37.9, 57.3, 83.6, 111.0, 131.1, 145.3, 155.7, 163.6, 169.7], "energy_meV_per_formula_unit": [0.0, 6.2, 22.6, 44.5, 67.1, 83.8, 88.6, 84.5, 67.9, 45.0, 22.9, 6.4, 0.0], "largest_force_left_eV_per_A": 0.04}}, "top": {"r²SCAN+rVV10": {"a_A": 3.413, "c_A": 4.445, "c_over_a": 1.302, "mean_u": 0.4985, "least_and_most_buckling_of_a_column_A": [0.0, 0.01], "volume_per_cation_site_A3": 22.42, "by_element": {"Zn": {"coordination": 4.4, "bond_A": 2.019, "bader_charge_e": 1.31}, "Ti": {"coordination": 4.5, "bond_A": 1.89, "bader_charge_e": 2.26}, "O": {"coordination": 4.3, "bond_A": 2.015, "bader_charge_e": -1.3}}}, "gap_eV": {"r²SCAN+rVV10": 1.25, "HSE06": 2.56}}}}, "lowest_free_path_found": {"search": "PET-MAD relaxed 10 paths, towards 1 reversed state. The one that was kept, by its r²SCAN+rVV10 top, began as the route by the layered hexagonal structure, taken by single columns. It has 19 high summits in PET-MAD, of which r²SCAN+rVV10 refined 2.", "barrier_meV_per_formula_unit": {"r²SCAN+rVV10": 57.5, "r²SCAN": 52.9, "PBEsol": 50.7, "LDA": 57.4, "HSE06": 47.1}, "r²SCAN+rVV10": {"barrier_eV_per_cell": 2.76, "barrier_over_the_lowest_uniform_one": 0.65, "columns_at_the_top": {"under a fifth of the way": 9, "on their way": 3, "over four fifths of the way": 12}}, "top": {"r²SCAN+rVV10": {"a_A": 3.256, "c_A": 5.206, "c_over_a": 1.599, "mean_u": 0.5139, "least_and_most_buckling_of_a_column_A": [-0.66, 0.66], "volume_per_cation_site_A3": 23.89, "by_element": {"Zn": {"coordination": 3.9, "bond_A": 1.962, "bader_charge_e": 1.29}, "Ti": {"coordination": 3.9, "bond_A": 1.83, "bader_charge_e": 2.22}, "O": {"coordination": 3.8, "bond_A": 1.957, "bader_charge_e": -1.28}}}, "gap_eV": {"r²SCAN+rVV10": 1.23, "HSE06": 2.53}}}, "changes": {"from": "ZnO, stress-free", "the barrier to uniform reversal by the layered hexagonal structure, in meV per formula unit": {"r²SCAN+rVV10": -19.4, "r²SCAN": -19.4, "PBEsol": -19.2, "LDA": -21.3, "HSE06": -20.0, "methods_agree_on_the_sign": "yes"}, "the barrier on the lowest free path found, in meV per formula unit": {"r²SCAN+rVV10": -9.4, "r²SCAN": -9.0, "PBEsol": -9.1, "LDA": -9.8, "HSE06": -8.6, "methods_agree_on_the_sign": "yes"}, "the polarisation that reverses by the layered hexagonal structure, in μC/cm²": {"r²SCAN+rVV10": -0.6, "r²SCAN": -0.6, "PBEsol": -0.5, "LDA": -0.6, "methods_agree_on_the_sign": "yes"}}, "r²SCAN+rVV10_structure_at_the_top_by_the_layered_hexagonal_structure": {"cell_A": [[10.239, 0.0, 0.0], [0.0, 11.824, 0.0], [0.0, 0.0, 8.891]], "fractional_positions": {"Zn": "0.9929 0.0008 0.9700; 0.1654 0.2505 0.9701; 0.9996 0.1675 0.2190; 0.1675 0.4175 0.2192; 0.9972 0.0028 0.4700; 0.1674 0.2509 0.4700; 0.9998 0.1675 0.7210; 0.1675 0.4174 0.7208; 0.0001 0.5000 0.9700; 0.1667 0.7489 0.9701; 0.9986 0.6669 0.2192; 0.1611 0.9167 0.2098; 0.0017 0.4993 0.4701; 0.1659 0.7488 0.4699; 0.9987 0.6669 0.7208; 0.1613 0.9167 0.7303; 0.3347 0.9990 0.9706; 0.5073 0.2493 0.9700; 0.3353 0.1700 0.2108; 0.5004 0.4160 0.2193; 0.5028 0.2528 0.4701; 0.3352 0.1697 0.7293; 0.5003 0.4160 0.7208; 0.3342 0.5003 0.9700; 0.5004 0.7505 0.9702; 0.3338 0.6675 0.2201; 0.5074 0.9168 0.2223; 0.3332 0.5011 0.4701; 0.5015 0.7456 0.4699; 0.3338 0.6676 0.7200; 0.5071 0.9168 0.7178; 0.6702 0.0016 0.9697; 0.8302 0.2491 0.9699; 0.6686 0.1594 0.2404; 0.8337 0.4155 0.2193; 0.8353 0.2516 0.4701; 0.6685 0.1595 0.6996; 0.8337 0.4156 0.7207; 0.6671 0.4996 0.9700; 0.8333 0.7531 0.9699; 0.6680 0.6660 0.2188; 0.8259 0.9186 0.2402; 0.6674 0.4984 0.4700; 0.8346 0.7466 0.4702; 0.6678 0.6660 0.7213; 0.8259 0.9186 0.6998", "Ti": "0.3320 0.9988 0.4696", "O": "0.9999 0.0010 0.2211; 0.1690 0.2499 0.2213; 0.0033 0.1680 0.4691; 0.1688 0.4160 0.4693; 0.0002 0.0011 0.7173; 0.1692 0.2498 0.7172; 0.0013 0.1672 0.9694; 0.1676 0.4159 0.9693; 0.0011 0.5000 0.2182; 0.1668 0.7521 0.2216; 0.0029 0.6647 0.4692; 0.1748 0.9204 0.4691; 0.0012 0.5000 0.7203; 0.1668 0.7522 0.7170; 0.0015 0.6669 0.9693; 0.1684 0.9189 0.9695; 0.3312 0.0012 0.2397; 0.4998 0.2492 0.2211; 0.3350 0.1589 0.4690; 0.4981 0.4188 0.4692; 0.3311 0.0011 0.6987; 0.4994 0.2493 0.7175; 0.3337 0.1636 0.9696; 0.4997 0.4159 0.9693; 0.3338 0.5011 0.2177; 0.5005 0.7509 0.2232; 0.3319 0.6667 0.4693; 0.4756 0.9129 0.4691; 0.3338 0.5011 0.7208; 0.5005 0.7509 0.7153; 0.3333 0.6676 0.9692; 0.4926 0.9154 0.9694; 0.6652 0.9990 0.2004; 0.8343 0.2495 0.2187; 0.6680 0.1775 0.4698; 0.8355 0.4188 0.4692; 0.6649 0.9989 0.7381; 0.8346 0.2497 0.7198; 0.6676 0.1687 0.9687; 0.8340 0.4171 0.9692; 0.6667 0.4993 0.2189; 0.8330 0.7494 0.2178; 0.6673 0.6649 0.4692; 0.8469 0.9086 0.4698; 0.6667 0.4992 0.7196; 0.8330 0.7491 0.7207; 0.6653 0.6667 0.9693; 0.8360 0.9153 0.9686"}}, "run_times": ["one route's r²SCAN+rVV10 relaxations and elastic bands in our DFT code, with starts and steps from PET-MAD (95 atoms): 727 s on 8 vCPUs (AMD EPYC).", "a search for paths with PET-MAD, and its r²SCAN+rVV10 saddles in our DFT code, 2 runs (95 atoms): 1,792 to 4,720 s each on 16 vCPUs (AMD EPYC).", "r²SCAN+rVV10 single points in our DFT code, with a search for lower electronic states and Bader charges (95 atoms): 1,313 s on 8 vCPUs (Intel Xeon).", "the phases, bands and saddle relaxed again in r²SCAN, in our DFT code, with steps from PET-MAD (95 atoms): 743 s on 8 vCPUs (Intel Xeon).", "r²SCAN single points in our DFT code, with a search for lower electronic states (95 atoms): 300 s on 8 vCPUs (Intel Xeon).", "the phases, bands and saddle relaxed again in PBEsol, in our DFT code, with steps from PET-MAD (95 atoms): 391 s on 8 vCPUs (Intel Xeon).", "PBEsol single points in our DFT code, with a search for lower electronic states (95 atoms): 597 s on 8 vCPUs (Intel Xeon).", "the phases, bands and saddle relaxed again in LDA, in our DFT code, with steps from PET-MAD (95 atoms): 580 s on 8 vCPUs (Intel Xeon).", "LDA single points in our DFT code, with a search for lower electronic states (95 atoms): 318 s on 8 vCPUs (Intel Xeon).", "HSE06 single points in our DFT code, with a search for lower electronic states (95 atoms): 45 s on one H100.", "r²SCAN+rVV10 single points in our DFT code, with a search for lower electronic states and Berry phases (95 atoms): 489 s on 8 vCPUs (AMD EPYC).", "r²SCAN single points in our DFT code, with a search for lower electronic states and Berry phases (95 atoms): 574 s on 8 vCPUs (AMD EPYC).", "PBEsol single points in our DFT code, with a search for lower electronic states and Berry phases (95 atoms): 277 s on 8 vCPUs (Intel Xeon).", "LDA single points in our DFT code, with a search for lower electronic states and Berry phases (95 atoms): 152 s on 8 vCPUs (AMD EPYC 9755)."]}